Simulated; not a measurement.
{"series": "dissociative adsorption, as the strain changes (reaction: AsH₃(g) → AsH₂* + H*; crystal: Si₀.₂₅Ge₀.₇₅; face: (001)-2×1; cover of the other sites: none; at the two atoms of one dimer (bare Si and bare Si))", "what_changes": "the strain", "about": "These values are gathered from the members' own records, and the series may have further members that aren't given here. A pair of members is compared in the methods that have both. The methods disagree on it if two put it in opposite orders, each by more than any stated margin, and it's otherwise too close to tell if one is within that margin. Signs are counted likewise. A percentage is null where the mean size is within the margin. Agreement between methods doesn't show that they're right.", "quantities": [{"quantity": "the barrier from the lowest earlier minimum on the surface to the saddle, in eV", "methods_and_checks": ["Plane-wave PAW DFT on slabs in the DFT code, with no zero-point terms. A learned potential proposed the structures, r²SCAN+rVV10 converged them, and any other method is a single point on those. This sort of step missed our check against measurements. Against 3 measured activation energies of hydrides' and HCl's sticking on Si(001) and Ge(001), with zero-point terms added and the lowest of our mechanisms for each, r²SCAN+rVV10 was off by 0.33 eV on average (98% of their mean size), and too low in each. On the same structures the error was 0.26 eV (77%) in HSE06-D3(BJ), 0.21 eV (62%) in rev-vdW-DF2, 0.19 eV (57%) in RPBE. An apparent activation energy of sticking is only a rough measure of the saddle's energy from the gas. RPBE has no dispersion term, so can put a state that dispersion binds, as it does a large adsorbed molecule, far too high. The methods' agreement is therefore also counted without it."], "members": [{"member": "that of growth on Si", "r²SCAN+rVV10": 0.58, "HSE06-D3(BJ)": 0.66, "rev-vdW-DF2": 0.56, "RPBE": 0.54}, {"member": "none", "r²SCAN+rVV10": 0.63, "HSE06-D3(BJ)": 0.7, "rev-vdW-DF2": 0.62, "RPBE": 0.56}], "agreement": {"margin": 0.03, "all methods but RPBE": {"on_each_member's_sign": {"agree": 2, "disagree": 0}, "on_each_pair's_order": {"agree": 1, "disagree": 0}}, "all methods": {"on_each_member's_sign": {"agree": 2, "disagree": 0}, "on_each_pair's_order": {"agree": 0, "disagree": 0, "too_close_to_tell": 1}}, "HSE06-D3(BJ) against r²SCAN+rVV10": {"on_each_member's_sign": {"agree": 2, "disagree": 0}, "on_each_pair's_order": {"agree": 1, "disagree": 0}, "mean_difference": 0.075, "mean_absolute_difference_as_percent_of_the_mean_size": 12.4, "mean_absolute_difference_in_changes_between_members_as_percent_of_their_mean_size": 20.0}, "rev-vdW-DF2 against r²SCAN+rVV10": {"on_each_member's_sign": {"agree": 2, "disagree": 0}, "on_each_pair's_order": {"agree": 1, "disagree": 0}, "mean_difference": -0.015, "mean_absolute_difference_as_percent_of_the_mean_size": 2.5, "mean_absolute_difference_in_changes_between_members_as_percent_of_their_mean_size": 20.0}, "RPBE against r²SCAN+rVV10": {"on_each_member's_sign": {"agree": 2, "disagree": 0}, "on_each_pair's_order": {"agree": 0, "disagree": 0, "too_close_to_tell": 1}, "mean_difference": -0.055, "mean_absolute_difference_as_percent_of_the_mean_size": 9.1, "mean_absolute_difference_in_changes_between_members_as_percent_of_their_mean_size": 60.0}}}, {"quantity": "the largest rise on the whole way from the reactants to the products, any desorption included, in eV", "methods_and_checks": ["Plane-wave PAW DFT on slabs in the DFT code, with no zero-point terms. A learned potential proposed the structures, r²SCAN+rVV10 converged them, and any other method is a single point on those. This sort of step missed our check against measurements. Against 3 measured activation energies of hydrides' and HCl's sticking on Si(001) and Ge(001), with zero-point terms added and the lowest of our mechanisms for each, r²SCAN+rVV10 was off by 0.33 eV on average (98% of their mean size), and too low in each. On the same structures the error was 0.26 eV (77%) in HSE06-D3(BJ), 0.21 eV (62%) in rev-vdW-DF2, 0.19 eV (57%) in RPBE. An apparent activation energy of sticking is only a rough measure of the saddle's energy from the gas. RPBE has no dispersion term, so can put a state that dispersion binds, as it does a large adsorbed molecule, far too high. The methods' agreement is therefore also counted without it."], "members": [{"member": "that of growth on Si", "r²SCAN+rVV10": 0.58, "HSE06-D3(BJ)": 0.66, "rev-vdW-DF2": 0.56, "RPBE": 0.54}, {"member": "none", "r²SCAN+rVV10": 0.63, "HSE06-D3(BJ)": 0.7, "rev-vdW-DF2": 0.62, "RPBE": 0.56}], "agreement": {"margin": 0.03, "all methods but RPBE": {"on_each_member's_sign": {"agree": 2, "disagree": 0}, "on_each_pair's_order": {"agree": 1, "disagree": 0}}, "all methods": {"on_each_member's_sign": {"agree": 2, "disagree": 0}, "on_each_pair's_order": {"agree": 0, "disagree": 0, "too_close_to_tell": 1}}, "HSE06-D3(BJ) against r²SCAN+rVV10": {"on_each_member's_sign": {"agree": 2, "disagree": 0}, "on_each_pair's_order": {"agree": 1, "disagree": 0}, "mean_difference": 0.075, "mean_absolute_difference_as_percent_of_the_mean_size": 12.4, "mean_absolute_difference_in_changes_between_members_as_percent_of_their_mean_size": 20.0}, "rev-vdW-DF2 against r²SCAN+rVV10": {"on_each_member's_sign": {"agree": 2, "disagree": 0}, "on_each_pair's_order": {"agree": 1, "disagree": 0}, "mean_difference": -0.015, "mean_absolute_difference_as_percent_of_the_mean_size": 2.5, "mean_absolute_difference_in_changes_between_members_as_percent_of_their_mean_size": 20.0}, "RPBE against r²SCAN+rVV10": {"on_each_member's_sign": {"agree": 2, "disagree": 0}, "on_each_pair's_order": {"agree": 0, "disagree": 0, "too_close_to_tell": 1}, "mean_difference": -0.055, "mean_absolute_difference_as_percent_of_the_mean_size": 9.1, "mean_absolute_difference_in_changes_between_members_as_percent_of_their_mean_size": 60.0}}}, {"quantity": "the saddle's energy from the gas, in eV", "methods_and_checks": ["Plane-wave PAW DFT on slabs in the DFT code, with no zero-point terms. A learned potential proposed the structures, r²SCAN+rVV10 converged them, and any other method is a single point on those. This sort of step missed our check against measurements. Against 3 measured activation energies of hydrides' and HCl's sticking on Si(001) and Ge(001), with zero-point terms added and the lowest of our mechanisms for each, r²SCAN+rVV10 was off by 0.33 eV on average (98% of their mean size), and too low in each. On the same structures the error was 0.26 eV (77%) in HSE06-D3(BJ), 0.21 eV (62%) in rev-vdW-DF2, 0.19 eV (57%) in RPBE. An apparent activation energy of sticking is only a rough measure of the saddle's energy from the gas. RPBE has no dispersion term, so can put a state that dispersion binds, as it does a large adsorbed molecule, far too high. The methods' agreement is therefore also counted without it."], "members": [{"member": "that of growth on Si", "r²SCAN+rVV10": -0.35, "HSE06-D3(BJ)": -0.46, "rev-vdW-DF2": -0.16, "RPBE": 0.24}, {"member": "none", "r²SCAN+rVV10": -0.37, "HSE06-D3(BJ)": -0.48, "rev-vdW-DF2": -0.2, "RPBE": 0.18}], "agreement": {"margin": 0.03, "all methods but RPBE": {"on_each_member's_sign": {"agree": 2, "disagree": 0}, "on_each_pair's_order": {"agree": 0, "disagree": 0, "too_close_to_tell": 1}}, "all methods": {"on_each_member's_sign": {"agree": 0, "disagree": 2}, "on_each_pair's_order": {"agree": 0, "disagree": 0, "too_close_to_tell": 1}}, "HSE06-D3(BJ) against r²SCAN+rVV10": {"on_each_member's_sign": {"agree": 2, "disagree": 0}, "on_each_pair's_order": {"agree": 0, "disagree": 0, "too_close_to_tell": 1}, "mean_difference": -0.11, "mean_absolute_difference_as_percent_of_the_mean_size": 30.6, "mean_absolute_difference_in_changes_between_members_as_percent_of_their_mean_size": null}, "rev-vdW-DF2 against r²SCAN+rVV10": {"on_each_member's_sign": {"agree": 2, "disagree": 0}, "on_each_pair's_order": {"agree": 0, "disagree": 0, "too_close_to_tell": 1}, "mean_difference": 0.18, "mean_absolute_difference_as_percent_of_the_mean_size": 50.0, "mean_absolute_difference_in_changes_between_members_as_percent_of_their_mean_size": null}, "RPBE against r²SCAN+rVV10": {"on_each_member's_sign": {"agree": 0, "disagree": 2}, "on_each_pair's_order": {"agree": 0, "disagree": 0, "too_close_to_tell": 1}, "mean_difference": 0.57, "mean_absolute_difference_as_percent_of_the_mean_size": 158.3, "mean_absolute_difference_in_changes_between_members_as_percent_of_their_mean_size": null}}}, {"quantity": "the adsorption energy, in eV", "methods_and_checks": ["Plane-wave PAW DFT on slabs in the DFT code, with no zero-point terms. A learned potential proposed the structures, r²SCAN+rVV10 converged them, and any other method is a single point on those. This sort of step missed our check against measurements. Against 3 measured activation energies of hydrides' and HCl's sticking on Si(001) and Ge(001), with zero-point terms added and the lowest of our mechanisms for each, r²SCAN+rVV10 was off by 0.33 eV on average (98% of their mean size), and too low in each. On the same structures the error was 0.26 eV (77%) in HSE06-D3(BJ), 0.21 eV (62%) in rev-vdW-DF2, 0.19 eV (57%) in RPBE. An apparent activation energy of sticking is only a rough measure of the saddle's energy from the gas. RPBE has no dispersion term, so can put a state that dispersion binds, as it does a large adsorbed molecule, far too high. The methods' agreement is therefore also counted without it."], "members": [{"member": "that of growth on Si", "r²SCAN+rVV10": -0.93, "HSE06-D3(BJ)": -1.12, "rev-vdW-DF2": -0.73, "RPBE": -0.3}, {"member": "none", "r²SCAN+rVV10": -1.0, "HSE06-D3(BJ)": -1.17, "rev-vdW-DF2": -0.81, "RPBE": -0.38}], "agreement": {"margin": 0.03, "all methods but RPBE": {"on_each_member's_sign": {"agree": 2, "disagree": 0}, "on_each_pair's_order": {"agree": 1, "disagree": 0}}, "all methods": {"on_each_member's_sign": {"agree": 2, "disagree": 0}, "on_each_pair's_order": {"agree": 1, "disagree": 0}}, "HSE06-D3(BJ) against r²SCAN+rVV10": {"on_each_member's_sign": {"agree": 2, "disagree": 0}, "on_each_pair's_order": {"agree": 1, "disagree": 0}, "mean_difference": -0.18, "mean_absolute_difference_as_percent_of_the_mean_size": 18.7, "mean_absolute_difference_in_changes_between_members_as_percent_of_their_mean_size": 28.6}, "rev-vdW-DF2 against r²SCAN+rVV10": {"on_each_member's_sign": {"agree": 2, "disagree": 0}, "on_each_pair's_order": {"agree": 1, "disagree": 0}, "mean_difference": 0.195, "mean_absolute_difference_as_percent_of_the_mean_size": 20.2, "mean_absolute_difference_in_changes_between_members_as_percent_of_their_mean_size": 14.3}, "RPBE against r²SCAN+rVV10": {"on_each_member's_sign": {"agree": 2, "disagree": 0}, "on_each_pair's_order": {"agree": 1, "disagree": 0}, "mean_difference": 0.625, "mean_absolute_difference_as_percent_of_the_mean_size": 64.8, "mean_absolute_difference_in_changes_between_members_as_percent_of_their_mean_size": 14.3}}}, {"quantity": "the reaction energy, in eV", "methods_and_checks": ["Plane-wave PAW DFT on slabs in the DFT code, with no zero-point terms. A learned potential proposed the structures, r²SCAN+rVV10 converged them, and any other method is a single point on those. This sort of step missed our check against measurements. Against 3 measured activation energies of hydrides' and HCl's sticking on Si(001) and Ge(001), with zero-point terms added and the lowest of our mechanisms for each, r²SCAN+rVV10 was off by 0.33 eV on average (98% of their mean size), and too low in each. On the same structures the error was 0.26 eV (77%) in HSE06-D3(BJ), 0.21 eV (62%) in rev-vdW-DF2, 0.19 eV (57%) in RPBE. An apparent activation energy of sticking is only a rough measure of the saddle's energy from the gas. RPBE has no dispersion term, so can put a state that dispersion binds, as it does a large adsorbed molecule, far too high. The methods' agreement is therefore also counted without it."], "members": [{"member": "that of growth on Si", "r²SCAN+rVV10": -2.43, "HSE06-D3(BJ)": -2.51, "rev-vdW-DF2": -2.12, "RPBE": -1.7}, {"member": "none", "r²SCAN+rVV10": -2.46, "HSE06-D3(BJ)": -2.52, "rev-vdW-DF2": -2.16, "RPBE": -1.78}], "agreement": {"margin": 0.03, "all methods but RPBE": {"on_each_member's_sign": {"agree": 2, "disagree": 0}, "on_each_pair's_order": {"agree": 0, "disagree": 0, "too_close_to_tell": 1}}, "all methods": {"on_each_member's_sign": {"agree": 2, "disagree": 0}, "on_each_pair's_order": {"agree": 0, "disagree": 0, "too_close_to_tell": 1}}, "HSE06-D3(BJ) against r²SCAN+rVV10": {"on_each_member's_sign": {"agree": 2, "disagree": 0}, "on_each_pair's_order": {"agree": 0, "disagree": 0, "too_close_to_tell": 1}, "mean_difference": -0.07, "mean_absolute_difference_as_percent_of_the_mean_size": 2.9, "mean_absolute_difference_in_changes_between_members_as_percent_of_their_mean_size": null}, "rev-vdW-DF2 against r²SCAN+rVV10": {"on_each_member's_sign": {"agree": 2, "disagree": 0}, "on_each_pair's_order": {"agree": 0, "disagree": 0, "too_close_to_tell": 1}, "mean_difference": 0.305, "mean_absolute_difference_as_percent_of_the_mean_size": 12.5, "mean_absolute_difference_in_changes_between_members_as_percent_of_their_mean_size": null}, "RPBE against r²SCAN+rVV10": {"on_each_member's_sign": {"agree": 2, "disagree": 0}, "on_each_pair's_order": {"agree": 0, "disagree": 0, "too_close_to_tell": 1}, "mean_difference": 0.705, "mean_absolute_difference_as_percent_of_the_mean_size": 28.8, "mean_absolute_difference_in_changes_between_members_as_percent_of_their_mean_size": null}}}]}